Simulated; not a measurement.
{"formula": "MnGa2MoO6", "space_group": "C2/c", "property": "magnetic ground state among collinear orders", "method": {"name": "r²SCAN+U (U = 1.7 eV on Mn and 2.7 eV on Mo)", "program": "dft", "known_error": "On oxides and halides with a U in our tests, it told rightly whether a magnet has a net moment or is an antiferromagnet in 158 of 184, missed measured ordered moments by 0.3 μB on average, and gave an order to 10 of 11 that really have none. Its competing phases and elements may have used one too. Put on one zero, their energies agreed within 0.13 meV per atom in nine of ten, but about one magnetic run in fifty ended in another state."}, "notes": ["The moments are spins alone, and a site's is that within a sphere whose radius is about 0.4 of its atom's shortest bond. That holds only a third to three quarters of a 4d or 5d ion's spin.", "A label such as O1 counts that element's sites, in the structure's order.", "The gap in r²SCAN+U may be too narrow, but a U on Mo or W can also open a gap in a crystal that is really a metal."], "caution": "Some of these results are doubtful; see the notes after them.", "structure": {"cell": {"a": 9.718, "b": 9.221, "c": 5.307, "beta": 99.38}, "sites": [["Mn", "4e", 0, 0.086, 0.25], ["Ga", "8f", 0.1902, 0.407, 0.3017], ["Mo", "4e", 0, 0.7288, 0.25], ["O", "8f", 0.1081, 0.2613, 0.0984], ["O", "8f", 0.118, 0.1021, 0.6354], ["O", "8f", 0.1359, 0.4219, 0.623]], "relaxed_in": "r²SCAN+U (U = 1.7 eV on Mn and 2.7 eV on Mo)", "starting_structure": "a calculated one from the Alexandria database"}, "values": {"magnetic_order": "antiferromagnetic", "kind_of_order_is_decided_in_this_method": true, "net_moment_μB_per_formula_unit": 0.0, "site_moments_μB": {"Mn": [4.23, -4.23], "Mo": [1.11, -1.11], "O1": [0.03, -0.03]}, "list_of_orders": [{"order": "spins opposed in all of the Mn–Mn pairs at 3.11 Å, none of the Mn–Mo pairs at 3.16 Å, all of the Mo–Mo pairs at 4.97 Å and all of the Mn–Mo pairs at 5.02 Å", "energy_meV_per_magnetic_atom": -7.9}, {"order": "the ground state's order (spins opposed in all of the Mn–Mn pairs at 3.11 Å, all of the Mn–Mo pairs at 3.16 Å, all of the Mo–Mo pairs at 4.97 Å and none of the Mn–Mo pairs at 5.02 Å)", "energy_meV_per_magnetic_atom": -7.6}, {"order": "spins opposed in all of the Mn–Mn pairs at 3.11 Å, all of the Mn–Mo pairs at 3.16 Å, none of the Mo–Mo pairs at 4.97 Å and half of the Mn–Mo pairs at 5.02 Å", "energy_meV_per_magnetic_atom": -6.4}, {"order": "parallel spins", "energy_meV_per_magnetic_atom": 0}, {"order": "Mn opposed to Mo (spins opposed in none of the Mn–Mn pairs at 3.11 Å, all of the Mn–Mo pairs at 3.16 Å, none of the Mo–Mo pairs at 4.97 Å and all of the Mn–Mo pairs at 5.02 Å)", "energy_meV_per_magnetic_atom": 4.2}]}, "ground_state": {"method": "r²SCAN+U", "program": "dft", "energy_above_hull_meV_per_atom": 56}, "notes_on_the_results": {"notes": ["By their coarse meshes of k-points, the list's energies can be several meV off.", "Spins are opposed in all of the Mn–Mn pairs at 3.09 Å and in all of the Mn–Mo pairs at 3.16 Å. The spins form alternating (001) layers, 2.6 Å apart.", "This is the lowest state found from 20 collinear starts. The list's distances and energies, per Mn or Mo atom, are from rougher runs with fewer k-points, on the structure relaxed from parallel spins. With the two compared states relaxed and with the full k-points, this state lies 9.2 meV per Mn or Mo atom below parallel spins. The order that is lowest in the list has no final run to set against this one, so the pattern of the opposed spins is in doubt. In rougher runs, whose k-points may differ, another magnetic order has nearly the lowest one's energy, and a gap in r²SCAN+U that is about 0.4 eV narrower. The list leaves out further states, from −6.1 up.", "The electrons with a U may settle in several states, and this is the lowest that a search found in this cell."]}}